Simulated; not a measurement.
{"formula": "Ti8Sn2Te", "space_group": "C2/m", "property": "magnetic ground state among collinear orders", "method": {"name": "r²SCAN", "program": "dft", "known_error": "On metals with no moment on V to Ni or in an f shell in our tests, it told rightly whether a magnet has a net moment or is an antiferromagnet in 4 of 7, gave moments to 7 of 18 that have no magnetic order, and made weak magnets' moments several times too large. Its competing phases and elements may have used any of our builds. Put on one zero, their energies agreed within 0.13 meV per atom in nine of ten, but about one magnetic run in fifty ended in another state."}, "notes": ["The moments are spins alone, and a site's is that within a sphere whose radius is about 0.4 of its atom's shortest bond.", "A label such as Ti1 counts that element's sites, in the structure's order.", "The values with spin–orbit coupling rest on a further run, with no atom moved and the spins started along c. All the others leave it out.", "r²SCAN can give a metal moments that are too large, or that the real one lacks, and can choose the wrong order."], "caution": "Some of these results are doubtful; see the notes after them.", "structure": {"cell": {"a": 16.009, "b": 4.795, "c": 5.259, "beta": 94.64}, "sites": [["Ti", "4i", 0.089, 0, 0.5343], ["Ti", "4i", 0.1719, 0, 0.1045], ["Ti", "4i", 0.2656, 0, 0.6682], ["Ti", "4i", 0.4544, 0, 0.733], ["Sn", "4i", 0.3505, 0, 0.2099], ["Te", "2a", 0, 0, 0]], "relaxed_in": "r²SCAN", "starting_structure": "a calculated one from the Alexandria database"}, "values": {"magnetic_order": "antiferromagnetic", "kind_of_order_is_decided_in_this_method": true, "net_moment_μB_per_formula_unit": 0.0, "site_moments_μB": {"Ti1": [0.54, -0.54], "Ti2": [1.04, -1.04], "Ti3": [0.86, -0.86], "Ti4": [0.46, -0.46]}, "with_spin_orbit": {"sizes_of_spin_moments_μB": {"Ti": {"from": 0.46, "to": 1.04}}}, "without_it_on_the_same_k_points": {"sizes_of_spin_moments_μB": {"Ti": {"from": 0.46, "to": 1.04}}}, "list_of_orders": [{"order": "the ground state's order (spins opposed in all of the Ti1–Ti2 pairs at 2.75 Å, all of the Ti1–Ti1 pairs at 2.80 Å, 1/3 of the Ti2–Ti3 pairs at 2.82 Å, all of the Ti2–Ti2 pairs at 5.56 Å, all of the Ti4–Ti4 pairs at 5.68 Å and all of the Ti1–Ti1 pairs at 5.86 Å)", "energy_meV_per_magnetic_atom": -20}, {"order": "spins opposed in all of the Ti1–Ti2 pairs at 2.75 Å, none of the Ti1–Ti1 pairs at 2.80 Å, 1/3 of the Ti2–Ti3 pairs at 2.82 Å, none of the Ti2–Ti2 pairs at 5.56 Å, none of the Ti4–Ti4 pairs at 5.68 Å and none of the Ti1–Ti1 pairs at 5.86 Å", "energy_meV_per_magnetic_atom": -7.7}, {"order": "parallel spins", "energy_meV_per_magnetic_atom": 0}]}, "ground_state": {"method": "r²SCAN", "program": "dft", "energy_above_hull_meV_per_atom": 67}, "notes_on_the_results": {"notes": ["By their coarse meshes of k-points, the list's energies can be several meV off.", "Spins are opposed in all of the Ti1–Ti2 pairs at 2.71 Å and in none of the Ti2–Ti3 pairs at 2.83 Å. The pairs that Te bridges at over 140° are Ti–Te–Ti at 5.53 to 6.09 Å (180°), all opposed.", "This is the lowest state found from 45 collinear starts. The list's distances and energies, per magnetic atom, are from rougher runs with fewer k-points, on the structure relaxed from parallel spins. With the two compared states relaxed and with the full k-points, this state lies 28 meV per magnetic atom below parallel spins. The list leaves out further states, from +4.4 up. The atoms that count as magnetic here are 3/4 of the Ti."]}}